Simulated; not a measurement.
{"what": "Modifying a surface, as before an etch: O replaced by S, on bare tetragonal SrTiO₃(001), SrO-ended", "coverage": "3 exchanges in the cell, which is 2.5 per nm², or 3/4 for each (1×1) cell of the unreconstructed face (a tetragonal cell, with twice the cubic one's area)", "series": "The coverage changes, through 1, 3, 6, 9, 12 and 18 in the cell.", "method": "Plane-wave PAW DFT in our DFT code, with a smooth cutoff centred on 570 eV, a Γ-centred 2×2 mesh, a dipole correction, and Gaussian smearing of 0.02 eV, extrapolated to zero. Slabs and gases were relaxed in r²SCAN+rVV10. RPBE, rev-vdW-DF2 and HSE06 are single points on the r²SCAN+rVV10 structures and lattice, and of those only rev-vdW-DF2 has dispersion. The cell keeps the untreated lattice, so a modified layer can be strained. Energies have no zero-point, thermal or spin–orbit terms, and none is a barrier. Each slab's energy had a search for lower electronic states, spin-polarised ones included (a lighter one in HSE06). Each gas is the lowest of a few shapes, in each functional's own lowest spin, which needn't be the measured ground state.", "starting_surface": "Sr₂₄Ti₁₆O₅₆, over 121.1 Å². The slab was cut from the bulk crystal, with 5 planes, of which the lowest 2 are held. Its back is bare and relaxed. This slab is the plain cut of the crystal's low-temperature form, and leaves out any reconstruction of the real face.", "search": "Basin hopping with short anneals, on the learned potentials PET-MAD-XS and PET-MAD-S (1.6), which have no spin, tried 5,936 structures, with the added atoms on the surface, in its bonds and beneath it. The lowest structures at a lower coverage (repeated at other sites) were also tried here, first on a learned potential. The surface's own atoms could move, but none was added or lost beyond the exchange, which fixes only the net composition. A structure didn't count if a molecule had come off, if two like added atoms had bonded, if one lay among the held atoms, or if it stood over 6 Å above the starting top. DFT calculated 3 of them and relaxed 3, with PET-MAD-S choosing the optimiser's steps. The lowest in this cell needn't be the real surface's form, nor one that it can reach.", "known_errors": "This surface's values haven't been checked against measurements. On elemental metals, r²SCAN+rVV10 overbound 14 measured adatoms by a mean 12% of their bonds (0.41 eV), and RPBE erred by 5%. Against nine measured enthalpies of reactions among main-group gases, the bare electronic energies were off by a mean 2% (0.16 eV) in r²SCAN+rVV10, 8% in RPBE, 5% in rev-vdW-DF2 and 2% in HSE06. Against four of tungsten's fluorides, which also lack spin–orbit coupling, r²SCAN+rVV10 overbound by a mean 7% (0.9 eV). Removal energies haven't been checked against measurements, and aren't etch rates. They can jump by several eV between coverages, with how well the hole heals. Of about 1,600 whose remaining atoms another calculation also reached, a fifth were over 10% lower with the rest in its lowest known form. RPBE's removal energies can be far below the others'. In one test each on Si, TiN and HfO₂, relaxing the slabs in RPBE at its own volume raised them by 1, 5 and 19% (up to 0.65 eV), which closed under a fifth of that difference. A second search, twice as hard and from another seed, ended over 0.05 eV a cell above or below the first in 3 of 78 plain overlayers, and in 33 of 76 rebuilt layers. Those 33 differed by a median 3% of the mean reaction energy (0.04 eV), and four by over 10%. On the same structures and one k-point, VASP differed from our DFT code by a mean 0.7% in both 173 reaction energies (0.01 eV) and 100 removal energies (0.03 eV).", "lowest_structure_in_r²SCAN+rVV10": "The added atoms lie on the surface, and break none of its back bonds.", "reaction_energies_eV (negative is downhill)": [{"reaction": "O(surface) + H₂S(g) → S(surface) + H₂O(g)", "mean_from_the_starting_surface": {"r²SCAN+rVV10": -1.12, "RPBE": -1.03, "rev-vdW-DF2": -1.0, "HSE06": -1.22}, "methods_on_its_sign": "they agree", "mean_from_1_to_3_in_the_cell": {"r²SCAN+rVV10": -1.0, "RPBE": -0.91, "rev-vdW-DF2": -0.89, "HSE06": -1.1}}, {"reaction": "O(surface) + 1/2 S₂(g) → S(surface) + 1/2 O₂(g)", "mean_from_the_starting_surface": {"r²SCAN+rVV10": 0.55, "RPBE": 0.56, "rev-vdW-DF2": 0.66, "HSE06": 0.45}, "methods_on_its_sign": "they agree"}], "the_modified_layer": {"about": "All in r²SCAN+rVV10, as means over each group. For the surface's own atoms, two numbers are the values before and after the modification. Bonds are judged by distance. A back bond joins two of the starting surface's atoms, other than H and terminal groups, and counts as broken once it's 25% longer or another atom has gone into it. ICOHP (more negative for a stronger covalent bond, and not a bond energy) and the bond order ICOBI come from our DFT code's own, still provisional projection, and compare only between bonds of the same elements. Bader's charges are left out where their basins are in doubt. Löwdin's depend on the projection, and show only trends.", "added_atoms": [{"atoms": "3 S, bonded to 4 Sr and 1 Ti", "height_over_those_Å": 1.24, "Bader_charge_e": -1.45, "Löwdin_charge_e": -1.24, "S–Ti": {"length_Å": 2.8, "ICOHP_eV": -1.83, "ICOBI": 0.39}, "S–Sr": {"length_Å": 2.902, "range_Å": [2.86, 2.95], "ICOHP_eV": -1.18, "ICOBI": 0.19}}], "lowest_and_highest_added_atom_over_the_starting_top_Å": [0.76, 0.8], "mean_distance_to_the_nearest_like_added_atom_Å": {"S": 5.5}, "the_surface's_atoms": [{"atoms": "4 Sr, bonded to 1 S of the added atoms", "rise_Å": 0.08, "Bader_charge_e": [1.61, 1.6], "change_of_Löwdin_charge_e": -0.01, "back_bonds_an_atom": {"before": 6.5, "kept": 6.0, "lost_in_the_exchange": 0.5, "new": {"O": 1.0}}, "kept_back_bonds": {"to": "O", "length_Å": [2.667, 2.687], "ICOHP_eV": [-0.62, -0.58], "ICOBI": [0.087, 0.076]}}, {"atoms": "4 Sr, bonded to 2 S of the added atoms", "rise_Å": 0.13, "Bader_charge_e": [1.61, 1.58], "change_of_Löwdin_charge_e": -0.04, "back_bonds_an_atom": {"before": 6.8, "kept": 5.8, "lost_in_the_exchange": 1.0}, "kept_back_bonds": {"to": "O", "length_Å": [2.664, 2.725], "ICOHP_eV": [-0.62, -0.53], "ICOBI": [0.086, 0.067]}}, {"atoms": "3 Ti, bonded to 1 S of the added atoms", "rise_Å": -0.11, "Bader_charge_e": [2.32, 2.27], "change_of_Löwdin_charge_e": -0.05, "back_bonds_an_atom": {"before": 6.0, "kept": 5.0, "lost_in_the_exchange": 1.0}, "kept_back_bonds": {"to": "O", "length_Å": [1.957, 1.915], "ICOHP_eV": [-4.44, -4.94], "ICOBI": [0.62, 0.73]}}], "broken_back_bonds_in_the_cell": 0}, "levels_eV": {"about": "The edges are the highest filled and lowest empty levels on the mesh, from the vacuum over the top face. The whole slab's are often states of its untreated back, so the upper half's take only levels with a third or more of their weight above about the starting slab's middle, and can jump by 1 eV or more as a level crosses that share. They are a thin slab's, which may be surface states, and aren't the bulk's ionisation energy or electron affinity.", "edges": {"r²SCAN+rVV10": {"before": {"whole_slab": [-4.13, -1.73], "upper_half": [-4.13, -1.73]}, "after": {"whole_slab": [-5.59, -3.59], "upper_half": [-5.59, -3.41]}}, "HSE06": {"before": {"whole_slab": [-4.77, -1.25], "upper_half": [-4.77, -1.25]}, "after": {"whole_slab": [-6.01, -3.12], "upper_half": [-6.01, -2.93]}}}, "rise_of_the_vacuum_level_over_the_held_atoms'_potential": {"r²SCAN+rVV10": 1.89, "RPBE": 1.81, "rev-vdW-DF2": 1.77, "HSE06": 1.91}}, "other_structures": {"others_that_r²SCAN+rVV10_relaxed_to_within_0.01_to_0.2_eV_a_cell": 2}, "structure": {"about": "Relaxed in r²SCAN+rVV10, in Cartesian Å, and without its 40 deepest atoms.", "cell": [[11.005, 0.0, 0.0], [0.0, 11.005, 0.0], [0.0, 0.0, 27.0]], "added": ["S 2.75 8.25 10.64", "S 8.25 8.25 10.59", "S 2.75 2.75 10.59"], "others": ["O 8.25 2.75 9.81", "O 10.94 0.07 9.80", "O 5.56 0.06 9.80", "O 10.94 5.44 9.80", "O 5.56 5.44 9.80", "Sr 11.00 8.25 9.77", "Sr 2.75 0.01 9.77", "Sr 5.51 8.26 9.77", "Sr 2.75 5.50 9.77", "Sr 10.94 2.75 9.72", "Sr 8.25 5.44 9.72", "Sr 8.25 0.07 9.72", "Sr 5.57 2.75 9.72", "Ti 11.00 0.00 7.97", "Ti 11.00 5.50 7.97", "Ti 5.50 0.00 7.97", "Ti 5.50 5.50 7.97", "O 1.45 6.84 7.94", "O 1.33 9.56 7.94", "O 4.05 9.67 7.94", "O 4.16 6.95 7.94", "O 6.95 6.84 7.91", "O 1.45 1.33 7.91", "O 1.33 4.05 7.91", "O 6.83 9.56 7.91", "O 9.55 9.67 7.91", "O 4.17 1.45 7.91", "O 9.67 6.95 7.90", "Ti 8.25 2.75 7.90", "O 4.05 4.17 7.90", "O 6.94 1.32 7.83", "O 6.82 4.07 7.83", "O 9.68 1.44 7.83", "O 9.57 4.18 7.83", "Ti 2.75 8.25 7.82", "Ti 8.25 8.26 7.80", "Ti 2.75 2.75 7.80", "O 2.75 8.25 5.95", "Sr 11.00 8.25 5.95", "Sr 5.51 8.25 5.95", "Sr 2.75 0.01 5.95", "Sr 2.75 5.50 5.95", "Sr 5.54 2.75 5.94", "Sr 8.25 5.46 5.94", "Sr 8.26 0.04 5.94", "Sr 10.96 2.76 5.94", "O 2.74 2.75 5.93", "O 8.25 8.25 5.93", "O 0.02 10.98 5.91", "O 0.03 5.53 5.91", "O 5.48 10.98 5.91", "O 5.48 5.53 5.91", "O 8.25 2.75 5.89"]}, "beyond_DFT": {"method": "The RPA is exact exchange and the random-phase approximation's correlation on PBEsol's orbitals, in our DFT code, as single points without spin on the r²SCAN+rVV10 structures, and rSE adds renormalised single excitations. The slabs have one shifted k-point, or 2×2 where that needed a large correction, and 10 Å or more of vacuum, and the response a cutoff of 200 eV, with our DFT code's own corrections for the mesh and that cutoff. A 2×2 mesh moved three such energies by at most 2%, and six with large corrections by 1 to 22% (about 0.02 eV at most). 400 eV moved three on Si(100) by about 1%. These values haven't been checked against measurements.", "k_mesh": "1×1", "reaction": "O(surface) + H₂S(g) → S(surface) + H₂O(g)", "mean_from_the_starting_surface_eV": {"RPA": -1.14, "RPA+rSE": -0.85}, "doubts": ["rSE may overbind on a metal with an empty d shell: against 13 measured adsorptions on TiO₂ it did so by a mean 29% (0.23 eV), where the plain RPA erred by 8%."]}, "run_times": ["r²SCAN+rVV10 relaxation of the starting surface in our DFT code, with other functionals' single points (96 atoms): 449 s on 16 vCPUs (AMD EPYC).", "r²SCAN+rVV10 relaxations of a gas in our DFT code, with other functionals' single points, 4 runs (2 to 3 atoms): 143 to 800 s each on 8 vCPUs (AMD EPYC).", "relaxations with the treatment undone, on the learned potential PET-MAD-S (1.6): 157 s on 16 vCPUs (Intel Xeon 6975P-C).", "HSE06 single points in our DFT code, from r²SCAN+rVV10's states (96 atoms): 1,074 s on 32 vCPUs (Intel Xeon).", "basin hopping on the learned potentials PET-MAD-XS and PET-MAD-S (1.6), 2 runs (96 atoms): 626 to 1,128 s each on 16 vCPUs (AMD EPYC, Intel Xeon).", "r²SCAN+rVV10 relaxations of a coverage's candidates in our DFT code, with other functionals' single points (96 atoms): 701 s on 16 vCPUs (AMD EPYC).", "relaxations with a learned potential, and not DFT, 2 runs (96 atoms): 1 s each on one shared H100.", "HSE06 single points in our DFT code, from r²SCAN+rVV10's states (96 atoms): 46 s on one H100.", "the RPA on PBEsol's orbitals, in our DFT code, 4 runs (3 to 96 atoms): 13 to 48 s each on one H100."]}